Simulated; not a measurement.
{"formula": "Sr3Co(CN)3", "space_group": "P6_3/m", "property": "quasiparticle band gap", "method": {"name": "G₀W₀ from r²SCAN with the DFT code's correction for the incomplete basis, without phonons or spin–orbit coupling, but for the values that name the coupling", "program": "The DFT code, with the basis correction from", "known_error": "In our tests on 9 compounds of Fe, Co or Ni, G₀W₀ from r²SCAN with the basis correction and the self-energy's diagonal alone missed 9 measured band gaps by 0.3 eV on average (by 35% in the median) and by 0.4 at worst, and was too wide in 8 and too narrow in 1. Spin–orbit coupling was included in 7 of those tests."}, "notes": ["If the gap lies between d levels of Co, it is among the least sure in GW, and can change by over 0.5 eV with the functional that GW starts from.", "For the gap with spin–orbit coupling, each band edge is moved as the coupling moves it in r²SCAN."], "values": {"band_gap_eV": 2.12, "gap_type": "indirect", "valence_top_at": "H", "conduction_bottom_at": "Γ", "least_direct_gap_eV": 2.41, "least_direct_gap_at": "Γ", "numerical_error_eV": 0.25, "quasiparticle_weight_at_valence_top": 0.76, "quasiparticle_weight_at_conduction_bottom": 0.78, "gap_between_the_same_states_in_r²SCAN_eV": 1.24, "gap_between_the_same_states_with_bare_exchange_eV": 6.4, "band_gap_with_spin_orbit_eV": 2.12, "least_direct_gap_with_spin_orbit_eV": 2.41}, "structure": {"cell": {"a": 8.68, "c": 5.389}, "sites": [["Sr", "6h", 0.372, 0.0655, 0.25], ["Co", "2c", "1/3", "2/3", 0.25], ["C", "6h", 0.1492, 0.6957, 0.25], ["N", "6h", 0.0236, 0.7248, 0.25]], "relaxed_in": "r²SCAN", "starting_structure": "a calculated one from the Materials Project"}, "ground_state": {"method": "r²SCAN", "program": "dft", "energy_above_hull_meV_per_atom": 0, "band_gap_eV": 1.24, "magnetic_order": "none"}, "notes_on_the_results": {"notes": ["On 36 k-points, with the screening and the empty bands cut off at 100 eV, G₀W₀'s gap is an unconverged 2.06 eV between the final edge states. Extrapolating the mesh, from 12 and 36 points, changes that by 0.00 eV. The DFT code's own correction for the incomplete basis, taken from two further runs on that finer mesh, one without it and one with it and with the program's own choice of bands and screening cutoff, changes it by +0.06 eV. The numerical error is about ±0.25 eV, mostly from the basis. The basis's share of that error isn't measured for this crystal, but is taken as 40% of the correction, and at least 0.25 eV.", "The compact d levels of Co converge very slowly with the basis in GW, so where they form a band edge, the gap rests on the DFT code's correction for that basis, and may be off by a few tenths of an eV. Its accuracy isn't established for Co, where the error may be larger.", "Spin–orbit coupling changes r²SCAN's gap by under 0.02 eV.", "As is usual, this G₀W₀ takes only the self-energy's diagonal, and linearises the quasiparticle equation. The weights Z are from the runs without the basis correction.", "The DFT code gives the quasiparticle levels and their correction for the basis, and our own scripts extrapolate them in k-points and interpolate them onto a denser mesh of k-points."]}, "run_times": {"this_property": ["G₀W₀@r²SCAN quasiparticle energies with their ground state (20 atoms, 12 k-points, 872 bands, 100 eV screening cutoff): 36 s on 4 vCPUs (AMD EPYC).", "G₀W₀@r²SCAN quasiparticle energies with their ground state (20 atoms, 36 k-points, 872 bands, 100 eV screening cutoff): 32 s on 16 vCPUs (AMD EPYC).", "r²SCAN single point with band energies (20 atoms, 45 k-points, bands at 8 k-points): 12 s on 4 vCPUs (AMD EPYC).", "G₀W₀@r²SCAN quasiparticle energies without the basis correction, with their ground state (20 atoms, 36 k-points, 872 bands, 100 eV screening cutoff): 34 s on 16 vCPUs (Intel Xeon).", "G₀W₀@r²SCAN quasiparticle energies with the basis correction, with their ground state (20 atoms, 36 k-points, 513 bands, 100 eV screening cutoff): 39 s on 16 vCPUs (Intel Xeon).", "r²SCAN+SOC single point with band energies (20 atoms, 45 k-points, with a search for the band edges over many further k-points): 18 s on 16 vCPUs (AMD EPYC).", "Together these used 36 vCPU-minutes."]}}